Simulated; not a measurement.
{"formula": "In12GaSn3", "space_group": "P4/mmm", "property": "relaxed structure and formation energy", "method": {"name": "r²SCAN", "program": "dft", "known_error": "On alloys and other crystals with few anions or none in our tests, it missed measured formation enthalpies by 0.05 eV per atom and volumes by 1.5% on average. Its competing phases and elements may have used any of our builds. Put on one zero, their energies agreed within 0.13 meV per atom in nine of ten, but about one magnetic run in fifty ended in another state."}, "notes": ["DFT took every step of the relaxation. No distortion of lower symmetry was looked for, except any that an order of spins or orbitals brings, so the crystal may be unstable against one.", "The hull is built from a list of measured and predicted phases of these elements, in the same method. Most of those were relaxed by a learned potential and then loosely by DFT, which in a few left the potential's cell as it was.", "The states at the Fermi level are averaged over about 0.1 eV.", "A label such as In1 counts that element's sites, in the structure's order.", "The formation energy is relative to tetragonal In, α-Ga and grey Sn.", "Our list of phases has no other structure of this formula, so none was compared.", "r²SCAN puts grey tin, the reference for Sn, about 0.1 eV per atom too far below white tin, the metal (against the real difference in Mehl et al., arXiv:2010.07168). So a metal's formation energy can be about 0.1 eV too high for each Sn atom, as our fit to measured intermetallics also finds, with a wide scatter. That changes its energy above the hull only where elemental Sn is a competing phase."], "values": {"formation_energy_eV_per_atom": 0.06, "energy_above_hull_meV_per_atom": 74, "cohesive_energy_eV_per_atom": 2.53, "band_gap_eV": 0.0, "states_at_fermi_level_per_eV_per_atom": 0.45, "unenhanced_sommerfeld_coefficient_mJ_per_K2_per_mol_of_atoms": 1.06, "density_g_per_cm3": 7.17, "volume_Å3_per_atom": 26.09, "magnetic_order": "none", "formation_energy_with_spin_orbit_eV_per_atom": 0.06, "band_gap_with_spin_orbit_eV": 0.0, "states_at_fermi_level_with_spin_orbit_per_eV_per_atom": 0.45, "dimensions_of_bonding": 3, "is_polar": false, "nearest_neighbours_Å": {"In–Ga": 3.15, "In–In": 3.15, "In–Sn": 3.15}, "neighbours": {"In1": "4 Ga at 3.15 Å and 8 In at 3.33 Å [cuboctahedron]", "In2 and In3": "4 Sn at 3.15 Å and 8 In at 3.47 to 3.49 Å [cuboctahedron]", "In4": "8 In (4 at 3.15, 2 at 3.33 and 2 at 3.47 Å), 2 Ga at 3.33 Å and 2 Sn at 3.48 Å [cuboctahedron]", "In5": "8 In (4 at 3.15 and 4 at 3.49 Å) and 4 Sn (2 at 3.48 and 2 at 3.49 Å) [cuboctahedron]", "Ga": "12 In (4 at 3.15 and 8 at 3.33 Å) [cuboctahedron]", "Sn1 and Sn2": "12 In at 3.15 to 3.49 Å [cuboctahedron]"}, "lowest_mixture_of_other_formulas": [{"formula": "In", "space_group": "Cmce", "share_of_atoms": 0.75, "formation_energy_eV_per_atom": -0.019, "lies_below_the_elements_reference": true, "structure_is_by_analogy": true}, {"formula": "Sn", "share_of_atoms": 0.188}, {"formula": "Ga", "share_of_atoms": 0.062}], "energy_above_that_mixture_meV_per_atom": 74}, "structure": {"cell": {"a": 4.459, "c": 20.993}, "sites": [["In", "1a", 0, 0, 0], ["In", "1b", 0, 0, 0.5], ["In", "2g", 0, 0, 0.2445], ["In", "4i", 0, 0.5, 0.118], ["In", "4i", 0, 0.5, 0.3724], ["Ga", "1c", 0.5, 0.5, 0], ["Sn", "1d", 0.5, 0.5, 0.5], ["Sn", "2h", 0.5, 0.5, 0.245]], "relaxed_in": "r²SCAN", "before_relaxation": {"source": "a calculated one from the Alexandria database", "space_group": "P4/mmm", "cell": {"a": 4.431, "c": 21.985}, "sites": [["In", "1a", 0, 0, 0], ["In", "1b", 0, 0, 0.5], ["In", "2g", 0, 0, 0.2432], ["In", "4i", 0, 0.5, 0.1194], ["In", "4i", 0, 0.5, 0.3726], ["Ga", "1c", 0.5, 0.5, 0], ["Sn", "1d", 0.5, 0.5, 0.5], ["Sn", "2h", 0.5, 0.5, 0.2479]]}}, "notes_on_the_results": {"notes": ["The values with spin–orbit coupling rest on a further run, with no atom moved. All the others leave it out. The coupling's change in the states at the Fermi level is only rough, above all near a band's edge, since its tetrahedra aren't corrected for the bands' curvature.", "No moments survive from a start with parallel spins."]}, "run_times": {"relaxation_and_ground_state": ["The learned potential PET-MAD, first guess at the structure, which DFT may not use (16 atoms): 18 s on 4 vCPUs (AMD EPYC).", "r²SCAN single point, 10 runs (16 atoms): from 15 s (98 k-points, light settings) to 34 s (32 k-points, spin-polarised) on 4 vCPUs (Intel Xeon), summing to 4.2 min.", "r²SCAN single point, 5 runs (32 atoms, spin-polarised, light settings): from 14 s (50 k-points) to 36 s (49 k-points) on 16 vCPUs, summing to 1.8 min.", "r²SCAN relaxation, 4 runs (16 atoms): from 10 s (98 k-points, 5 steps) to 59 s (484 k-points, 8 steps) on 16 vCPUs, summing to 99 s.", "r²SCAN relaxation, 2 runs (16 atoms, 36 k-points): 23 s (4 steps) and 28 s (5 steps) on 4 vCPUs (Intel Xeon).", "r²SCAN single point with band energies (16 atoms, 128 k-points, bands at 75 k-points): 16 s on 16 vCPUs (Intel Xeon).", "r²SCAN single point with density of states (16 atoms, 50 k-points, 400-point k-mesh for the density of states): 9 s on 16 vCPUs (AMD EPYC).", "r²SCAN+SOC single point with density of states (16 atoms, 50 k-points, 400-point k-mesh for the density of states): 65 s on 16 vCPUs (Intel Xeon).", "Together these used 1.7 vCPU-hours."]}}